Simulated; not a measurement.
{"material": "amorphous Zr₇₂Ta₂₈ oxide", "family": "amorphous high-κ oxides", "design": {"base": "Zr", "second": "Ta", "second_percent": 28, "third": null, "third_percent": 0, "fourth": null, "fourth_percent": 0, "nitrogen": 0}, "nominal_atomic_percent": {"O": 68.15, "Ta": 8.92, "Zr": 22.93}, "method": "One cell of this glass, which learned potentials quenched from the melt and DFT then relaxed. One cell's values scatter about the glass's. Springs kept the hot anions from pairing. So fast a quench leaves more disorder than a real glass has, and the composition may really crystallise or unmix. VASP then calculated the cells in r²SCAN+rVV10 at one k-point, without spin. A cell counts as relaxed if no force is over 0.15 eV/Å. A learned potential proposes how the ions follow a strain or a field, and directions in which it slides are pinned. That can leave one cell's modulus a fifth too high. The moduli are Voigt's averages, an upper bound. Neighbours are counted within 1.32 times the cation's usual distance to its three nearest anions, and their means are over the cations. The mean bond length averages each kind of bond's median. The formation energy is from the elements' crystals and molecules, whose runs had their own cutoff and k-meshes, with no correction. The electrons' responses are plain r²SCAN's. The spectrum is of independent electrons on a finer mesh, with the empty bands raised by HSE06's shift. Tauc's line is fitted where α is 30,000 to 200,000 per cm, and no gap is given where it ends well below the cells' lowest transitions. The index is at 633 nm, from ε∞ in a finite field, with that spectrum's dispersion.", "check_against_measurements": {"summary": "Against measurements on dense films and bulk glasses of oxides and oxynitrides, this method's mean error, and its root-mean-square error in a change, were: density 1% low and 5% (45 cases); Young's modulus 18% low and 21% (29 cases); index 1% high and 3% (34 cases); dielectric constant κ 3% low and 37% (76 cases); Tauc gap 13% low and 23% (31 cases, and 1 with no value). Over amorphous materials of all sorts, they were 1% high and 2% for 50 bond lengths, and 1% high and 13% for 53 coordination numbers. No formation energy or thermal conductivity was compared.", "properties": {"density": {"bar": "met", "least_change_taken_as_resolved": "12%"}, "Young's modulus": {"bar": "missed, with an error in a change of 21% (23% among films), against a bar of 11% and 64% for predicting no change", "least_change_taken_as_resolved": "26%"}, "refractive index": {"bar": "missed, with an error in a change of 4.1% among films, against a bar of 3.5% and 19% for predicting no change", "least_change_taken_as_resolved": "7%"}, "dielectric constant κ": {"bar": "missed, with an error in a change of 37% (45% among films), against a bar of 15% and 90% for predicting no change", "least_change_taken_as_resolved": "57%"}, "Tauc gap": {"bar": "missed, with an error in a change of 23%, against a bar of 9% and 39% for predicting no change", "least_change_taken_as_resolved": "26%"}, "mean bond length": {"bar": "missed, with an error in a change of 2.7% among films, against a bar of 2% and 22% for predicting no change", "least_change_taken_as_resolved": "4%"}, "mean coordination number": {"bar": "missed, with an error in a change of 13% (15% among films), against a bar of 10% and 69% for predicting no change", "least_change_taken_as_resolved": "17%"}}}, "known_limit": "In the comparison with measurements, five of nine films with much La or Zr had a calculated κ of 1.6 to 1.8 times the measured one, though two of LaLuO₃ had a third too little. So a rise in κ that comes from adding either may not be real.", "atoms_in_the_cell": {"O": 71, "Ta": 10, "Zr": 23}, "density_g_per_cm3": 6.327, "youngs_modulus_gpa": 126.543, "mean_coordination": 6.364, "mean_bond_length_angstrom": 2.091, "formation_energy_ev_per_atom": -3.452, "static_dielectric_constant": 20.437, "refractive_index": 2.173, "tauc_gap_ev": 4.781, "bulk_modulus_gpa": 126.805, "shear_modulus_gpa": 47.442, "electronic_dielectric_constant": 4.544, "hse06_gap_between_levels_at_gamma_ev": 4.53, "failures": [], "structure_from_the_learned_potential": {"cubic_cell_side_angstrom": 11.002, "positions_angstrom": {"O": [[6.945, 7.8, 9.249], [8.385, 8.071, 0.376], [6.716, 6.313, 6.927], [3.868, 8.796, 2.323], [3.225, 3.953, 3.286], [9.189, 3.152, 2.929], [10.483, 3.27, 4.986], [0.525, 7.33, 0.582], [10.203, 4.355, 0.576], [2.896, 2.65, 8.826], [3.957, 1.515, 3.698], [4.872, 3.503, 10.402], [4.634, 8.002, 6.675], [8.587, 8.123, 7.402], [6.723, 7.857, 4.769], [6.143, 3.195, 6.312], [3.818, 2.275, 6.228], [5.386, 1.372, 8.903], [8.725, 6.062, 2.728], [1.935, 10.703, 7.129], [2.733, 3.364, 0.691], [4.166, 10.429, 6.183], [5.526, 5.159, 3.888], [3.658, 0.939, 1.262], [0.093, 10.574, 2.664], [10.953, 8.53, 8.414], [7.79, 5.684, 0.031], [9.204, 0.943, 1.429], [1.408, 1.342, 10.494], [9.937, 6.69, 9.774], [3.607, 5.339, 8.58], [6.962, 9.923, 6.593], [0.296, 0.227, 5.102], [6.459, 2.393, 3.799], [2.581, 8.039, 8.137], [8.16, 9.384, 2.63], [5.354, 9.578, 8.493], [6.489, 4.277, 8.601], [1.554, 2.022, 3.987], [6.632, 0.637, 1.505], [1.234, 2.276, 6.705], [6.007, 9.283, 0.586], [3.164, 10.895, 9.29], [9.949, 9.907, 10.826], [10.148, 5.763, 5.647], [1.502, 5.161, 10.242], [9.291, 3.836, 7.37], [1.373, 7.797, 3.005], [1.176, 8.062, 5.768], [6.82, 3.417, 1.35], [9.704, 8.841, 5.023], [7.835, 1.368, 7.46], [7.916, 4.932, 4.769], [0.144, 3.125, 8.917], [5.728, 10.127, 3.811], [8.097, 2.837, 10.152], [0.736, 2.045, 1.756], [1.789, 9.74, 0.674], [1.774, 5.062, 5.511], [10.389, 0.625, 8.706], [5.404, 5.969, 10.716], [3.414, 7.047, 4.691], [2.917, 7.371, 10.573], [2.62, 10.068, 4.288], [6.304, 7.026, 2.042], [0.874, 6.017, 7.679], [0.28, 5.304, 2.998], [4.243, 4.825, 6.235], [7.739, 10.487, 9.567], [2.986, 6.091, 1.694], [8.57, 0.708, 4.035]], "Ta": [[6.909, 6.311, 3.682], [6.54, 7.427, 0.205], [9.773, 4.753, 3.979], [3.488, 9.667, 7.845], [2.674, 2.328, 2.475], [6.648, 0.134, 8.213], [2.304, 8.031, 1.311], [6.535, 8.094, 7.376], [6.774, 4.142, 10.542], [7.622, 2.097, 2.437]], "Zr": [[9.146, 8.516, 9.375], [3.483, 5.235, 10.764], [4.97, 10.469, 2.004], [10.538, 1.418, 3.618], [7.93, 9.844, 4.498], [9.225, 2.214, 8.644], [2.509, 0.888, 5.451], [4.285, 8.932, 4.709], [0.353, 4.103, 6.736], [4.835, 3.284, 4.697], [1.084, 7.087, 9.475], [2.971, 6.338, 6.726], [0.291, 0.067, 0.727], [1.274, 1.16, 8.409], [7.49, 4.502, 6.761], [8.123, 10.251, 0.873], [10.478, 7.565, 6.586], [9.771, 6.23, 0.822], [0.652, 9.386, 4.285], [2.207, 5.835, 3.589], [3.759, 1.647, 10.292], [0.754, 3.406, 10.873], [4.54, 3.595, 7.835]]}}, "structure_relaxed_by_dft": {"cubic_cell_side_angstrom": 10.98, "positions_angstrom": {"O": [[6.931, 7.767, 9.233], [8.363, 8.062, 0.376], [6.713, 6.296, 6.91], [3.859, 8.791, 2.304], [3.212, 3.941, 3.291], [9.172, 3.157, 2.916], [10.474, 3.263, 4.968], [0.53, 7.319, 0.579], [10.159, 4.346, 0.554], [2.876, 2.659, 8.81], [3.958, 1.49, 3.682], [4.867, 3.481, 10.384], [4.615, 7.987, 6.684], [8.565, 8.143, 7.379], [6.662, 7.85, 4.774], [6.136, 3.17, 6.302], [3.802, 2.265, 6.213], [5.365, 1.395, 8.842], [8.695, 6.056, 2.728], [1.93, 10.662, 7.118], [2.727, 3.368, 0.699], [4.177, 10.409, 6.178], [5.503, 5.133, 3.869], [3.629, 0.944, 1.257], [0.125, 10.581, 2.656], [10.93, 8.519, 8.393], [7.775, 5.685, 0.051], [9.174, 0.947, 1.425], [1.441, 1.35, 10.476], [9.912, 6.684, 9.749], [3.598, 5.329, 8.566], [6.935, 9.915, 6.556], [0.293, 0.214, 5.109], [6.457, 2.375, 3.787], [2.562, 8.013, 8.124], [8.15, 9.372, 2.629], [5.361, 9.562, 8.478], [6.484, 4.267, 8.582], [1.554, 2.004, 3.983], [6.604, 0.648, 1.476], [1.228, 2.252, 6.686], [5.991, 9.269, 0.588], [3.174, 10.869, 9.273], [9.921, 9.871, 10.832], [10.118, 5.748, 5.637], [1.494, 5.154, 10.228], [9.281, 3.81, 7.364], [1.382, 7.79, 3.001], [1.174, 8.031, 5.752], [6.806, 3.434, 1.36], [9.682, 8.814, 5.003], [7.853, 1.355, 7.421], [7.895, 4.924, 4.759], [0.145, 3.107, 8.896], [5.73, 10.116, 3.804], [8.065, 2.809, 10.137], [0.726, 2.067, 1.745], [1.777, 9.728, 0.647], [1.762, 5.049, 5.494], [10.388, 0.599, 8.77], [5.404, 5.934, 10.697], [3.415, 7.031, 4.68], [2.925, 7.36, 10.545], [2.625, 10.031, 4.287], [6.276, 7.025, 2.046], [0.865, 5.992, 7.667], [0.265, 5.316, 2.962], [4.241, 4.808, 6.215], [7.717, 10.481, 9.537], [2.986, 6.082, 1.692], [8.564, 0.712, 4.031]], "Ta": [[6.879, 6.298, 3.679], [6.526, 7.414, 0.208], [9.747, 4.75, 3.966], [3.485, 9.635, 7.827], [2.665, 2.325, 2.465], [6.625, 0.147, 8.172], [2.303, 8.026, 1.3], [6.535, 8.075, 7.365], [6.752, 4.141, 10.527], [7.618, 2.089, 2.413]], "Zr": [[9.136, 8.525, 9.361], [3.478, 5.226, 10.748], [4.948, 10.475, 2.015], [10.523, 1.43, 3.622], [7.914, 9.839, 4.502], [9.202, 2.182, 8.645], [2.506, 0.871, 5.438], [4.31, 8.901, 4.711], [0.342, 4.083, 6.735], [4.834, 3.257, 4.684], [1.079, 7.068, 9.453], [2.966, 6.314, 6.716], [0.288, 0.082, 0.712], [1.28, 1.153, 8.389], [7.485, 4.48, 6.752], [8.09, 10.217, 0.869], [10.449, 7.55, 6.567], [9.755, 6.219, 0.831], [0.653, 9.37, 4.27], [2.201, 5.826, 3.583], [3.74, 1.647, 10.267], [0.747, 3.404, 10.851], [4.539, 3.576, 7.815]]}}, "run_times": ["melt and quench on the learned potential PET-MAD-S 1.6 (with VASP's single points, to correct its pressure), 6 runs (97 to 104 atoms): 5,310 to 10,799 s each on 4 vCPUs (AMD EPYC).", "r²SCAN+rVV10 relaxation in VASP, 6 runs (97 to 104 atoms): 208 to 1,345 s each on 16 vCPUs (AMD EPYC, Intel Xeon).", "r²SCAN response to a field in VASP, 4 runs (97 to 104 atoms): 1,460 to 1,926 s each on 16 vCPUs (AMD EPYC).", "r²SCAN+rVV10 force constants in VASP, 4 runs (97 to 104 atoms): 426 to 750 s each on 16 vCPUs (AMD EPYC, Intel Xeon).", "r²SCAN+rVV10 elastic constants in VASP, 6 runs (97 to 104 atoms): 705 to 1,353 s each on 16 vCPUs (AMD EPYC).", "HSE06 levels in VASP, 4 runs (97 to 104 atoms): 166 to 321 s each on 16 vCPUs (AMD EPYC, Intel Xeon).", "r²SCAN optical spectrum in VASP, 4 runs (97 to 104 atoms): 562 to 1,155 s each on 16 vCPUs (AMD EPYC, Intel Xeon)."]}